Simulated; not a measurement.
{"material": "anatase TiO₂ with 2 Sc for Ti and 2 Ta for Ti in 8 formula units, in the lowest arrangement found, stress-free", "wanted": "its permittivity, soft modes and gap, as a capacitor's dielectric", "series": ["anatase TiO₂ with 2 M for Ti and 2 Ta for Ti in 8 formula units, in the lowest arrangement found, stress-free: M changes", "anatase TiO₂ with 2 Sc for Ti in 8 formula units, made neutral, in the lowest arrangement found, stress-free: what makes it neutral changes", "anatase TiO₂ with 2 Sc for Ti and 2 M for Ti in 8 formula units, in the lowest arrangement found, stress-free: M changes", "anatase TiO₂ with n times 1 Sc for Ti and 1 Ta for Ti, in the lowest arrangement found, stress-free: the share changes"], "method": "Plane-wave PAW DFT in VASP 6.6.1 (a patched build, r10), at 0 K and without spin, in a neutral periodic cell, Ti₄Sc₂Ta₂O₁₆. It has a cutoff of 600 eV, mostly the GW potentials, a correction for Pulay stress, and 8 k-points, moved a quarter of a step off Γ. The learned potential PET-MAD relaxed all 15 distinct arrangements of the added and missing atoms. It then searched for distortions from 241 shaken starts, and PBEsol relaxed its lowest 6 minima and went on from the lowest. The arrangements had two searches, of which the second and longer favoured symmetric ones, and replaced the first only if PBEsol put it 3 meV per formula unit lower. As the cell repeats, its added Sc and Ta atoms form endless sheets of sites under 4 Å apart. Each functional relaxed the atoms and the lattice itself, and went on downhill wherever a vibration at Γ was unstable, alone or with a strain, whose stiffness was taken from the learned potential. So only distortions with this cell's period were tried. Force constants are by central differences: along all 69 directions in PBEsol, and along the soft and polar ones (17 in r²SCAN+rVV10 and 18 in the LDA) in the others, with PBEsol's between the rest. Optical permittivities and Born charges are by perturbation theory, which VASP doesn't have for meta-GGAs. So each permittivity that is labelled r²SCAN+rVV10 has that functional's structure and forces, but PBEsol's optical part and Born charges on that structure. For fields of 1 MV/cm, the atoms are relaxed at fixed strain under the field's forces on their zero-field Born charges, with the symmetry that the field leaves. Gaps are on a finer mesh through Γ. A hybrid's is for the r²SCAN+rVV10 structure, as PBEsol's gap there plus the hybrid's change from it on a coarse mesh. The dielectric-dependent hybrid is PBE0 with its share of exact exchange set to 1 over PBEsol's mean optical permittivity there.", "definitions": "Permittivities are relative and at fixed strain, for one domain with classical ions at 0 K, and have no part from moving walls, hopping defects or carriers. a, b and c are the conventional axes of the ideal anatase structure, as this cell deforms them. Where it shears them, values along a, b and c are along the three perpendicular directions that lie nearest to them. A mean is a third of the trace. A numerical range is for every force constant being 0.1 eV/Å² stiffer or softer, and a permittivity is given as over a value where a direction that carries a dipole is too flat to resolve. The permittivity between two fields is the change in electric displacement over the change in field, each applied to the relaxed cell. An axis's soft mode is the lowest transverse vibration that gives at least a tenth of the ions' permittivity along it, or else the one that gives most. Where several give about a tenth, a slight change in the forces can change which that is. A negative frequency is an imaginary one. A polar distortion is one that allows a polarisation which the ions on their ideal sites wouldn't, and may be only a dopant's off-centring. Shifts are from the nearest ideal sites, less the anions' mean shift. Their polarisation has no part from the electrons, and includes that of the atoms that move around a dopant or vacancy, which isn't ferroelectricity. Space groups hold within 0.012 Å, and coordinations are Hoppe's effective ones. A cell's framework is the bonds of the cations on Ti's sites, up to 1.3 times each one's mean length. The cell counts as its phase while it keeps most of the ideal framework's bonds, gains few others, and keeps roughly its shape, so it may be tilted, distorted, or rebuilt around a dopant.", "known_errors": ["Against measurements, where the first method is judged by marks that were set beforehand. In these checks alone, a cell with any polar distortion counts as having a 1/ε of 0, since none of the measured crystals is ferroelectric.", "1/ε of rutile, anatase, SnO₂ and GeO₂ at room temperature, in r²SCAN+rVV10, PBEsol and the LDA: 7 values are off by a mean 27%, 31% and 21%, or with signs −23%, −31% and −19% (mark 20%). That misses.", "1/ε of rutile, titanates and BaZrO₃ under 50 K, in r²SCAN+rVV10, PBEsol and the LDA: 6 values are off by a mean 32%, 49% and 31%, or with signs −27%, −49% and −2.7% (mark 20%). That misses.", "1/ε between undoped oxides or their axes, in r²SCAN+rVV10, PBEsol and the LDA: 20 changes are off by 23%, 24% and 26% of their mean size (mark 50%); the sign is right in 20, 20 and 20 of 20 (mark 80%). That passes. Scored again afterwards, with each polar cell's own permittivity: 20 changes are off by 24%, 26% and 26% of their mean size; the sign is right in 20, 19 and 20 of 20.", "1/ε with doping or alloying, in rutile, perovskites and MgO, where Al in rutile has only a sign, in r²SCAN+rVV10, PBEsol and the LDA: 7 changes are off by 132%, 122% and 136% of their mean size (mark 50%); the sign is right in 8, 5 and 7 of 10 (mark 80%). That misses. Scored again afterwards, with each polar cell's own permittivity: 7 changes are off by 62%, 72% and 63% of their mean size; the sign is right in 8, 6 and 7 of 10.", "SrTiO₃'s permittivity between ±1 MV/cm at room temperature, from a fit that is probably extrapolated, and which of two directions in rutile a field lowers more, in r²SCAN+rVV10, PBEsol and the LDA: 1 value is off by 39%, 54% and 17%, or with signs 39%, 54% and 17% (mark 30%); the sign is right in 1, 1 and 1 of 1 (mark 100%). That misses.", "Undoped oxides' soft modes at room temperature, in r²SCAN+rVV10, PBEsol and the LDA: 11 values are off by a mean 17%, 27% and 15%, or with signs −14%, −27% and −9% (mark 15%). That misses.", "Undoped oxides' lattice constants at room temperature, in r²SCAN+rVV10, PBEsol and the LDA: 12 values are off by a mean 0.2%, 0.3% and 1.2%, or with signs −0.2%, −0.3% and −1.2% (mark 0.5%). That passes.", "Undoped oxides' optical permittivity, which for the first method is PBEsol's on its structure, in r²SCAN+rVV10, PBEsol and the LDA: 7 values are off by a mean 15%, 16% and 15%, or with signs 15%, 16% and 15% (mark 10%). That misses.", "Undoped oxides' gaps, mostly optical ones, in HSE06, the dielectric-dependent hybrid, r²SCAN+rVV10, PBEsol and the LDA: 18 values are off by a mean 8%, 6%, 29%, 42% and 40%, or with signs −2.6%, 3.0%, −29%, −42% and −40% (mark 10%); 11 changes are off by 38%, 20%, 38%, 48% and 43% of their mean size (mark 50%); the sign is right in 10, 11, 10, 9 and 10 of 11 (mark 80%). That passes.", "A ferroelectric cell's permittivity is that of one frozen domain. So a dopant or strain that makes it more polar can lower it here, and yet raise it at room temperature, by bringing the Curie point nearer. No such permittivity has a check against measurements.", "A finer k-mesh moved a soft mode's force constant by up to 0.1 eV/Å² in rutile, anatase and SrTiO₃, which is about 3% of a permittivity of 100, and 30% of one of 1,000. Equivalent axes can differ by as much. Four cases were repeated whole on finer meshes, which moved their gaps by under 1%.", "In the first 63 repeats in Quantum ESPRESSO, with other potentials, PBEsol's 1/ε differed by a median 3%. Soft crystals differed more: KTaO₃'s permittivity was about 330 here and 2,500 there, and BaO's 109 and 75.", "A doped cell is one arrangement, and not an average over them. So the arrangement, and the cell's shape, can decide the sign of a change, and of a trend with the share.", "The learned potential slightly favours polar forms. Of the first 135 cells that were searched again from another seed, two ended lower, by 1 and 4 meV per formula unit. "], "static_permittivity_along_a_b_c": {"r²SCAN+rVV10": [50.5, 54.4, 19.3], "PBEsol": [54.7, 54.1, 20.4], "LDA": [47.3, 87.7, 17.7]}, "mean_static_permittivity": {"r²SCAN+rVV10": 41.4, "PBEsol": 43.1, "LDA": 50.9}, "principal_static_permittivities": {"r²SCAN+rVV10": [17.1, 50.5, 56.6], "PBEsol": [17.7, 54.7, 56.9], "LDA": [17.7, 47.3, 87.7]}, "optical_permittivity_along_a_b_c": {"PBEsol on the r²SCAN+rVV10 structure": [5.61, 5.73, 5.22], "PBEsol": [5.59, 5.69, 5.22], "LDA": [5.66, 5.87, 5.25]}, "along a (the most polarisable axis in PBEsol)": {"static_permittivity's_numerical_range": {"r²SCAN+rVV10": [48.4, 53.4], "PBEsol": [52.3, 58.4], "LDA": [45.4, 50.4]}, "permittivity_between_fields_of_±1_MV_per_cm": {"r²SCAN+rVV10": 49.4, "PBEsol": 53.3, "LDA": 46.5}, "polarisation_gained_in_each_field_uC_per_cm2": {"r²SCAN+rVV10": [4.29, 4.29], "PBEsol": [4.63, 4.63], "LDA": [4.03, 4.03]}, "energy_stored_in_each_field_J_per_cm3": {"r²SCAN+rVV10": [2.11, 2.11], "PBEsol": [2.28, 2.28], "LDA": [1.99, 1.99]}}, "soft_mode_along_a_b_c_per_cm": {"r²SCAN+rVV10": [55, 119, 370], "PBEsol": [53, 115, 115], "LDA": [52, 98, 370]}, "its_share_of_the_ions'_permittivity": {"r²SCAN+rVV10": [0.22, 0.5, 0.56], "PBEsol": [0.23, 0.49, 0.11], "LDA": [0.2, 0.7, 0.36]}, "the_cell's_lowest_and_highest_optical_vibration_per_cm": {"PBEsol": [51, 850]}, "gap_eV": {"r²SCAN+rVV10": 2.6, "PBEsol": 2.24, "LDA": 2.11, "HSE06": 3.76, "dielectric-dependent hybrid": 3.86}, "dielectric-dependent_hybrid's_share_of_exact_exchange": 0.181, "space_group": {"r²SCAN+rVV10": "P-1", "PBEsol": "P-1", "LDA": "P-1"}, "a_b_c_A": {"r²SCAN+rVV10": [3.851, 3.852, 9.864], "PBEsol": [3.847, 3.849, 9.885], "LDA": [3.817, 3.811, 9.82]}, "angles_deg": {"r²SCAN+rVV10": [89.7, 90.2, 90.0], "PBEsol": [89.8, 90.2, 90.0], "LDA": [89.9, 90.2, 90.0]}, "volume_per_formula_unit_A3": {"r²SCAN+rVV10": 36.58, "PBEsol": 36.59, "LDA": 35.72}, "mean_polar_shift_of_Ti_along_a_b_c_A": {"r²SCAN+rVV10": [0.0, 0.0, 0.0], "PBEsol": [0.0, 0.0, 0.0], "LDA": [0.0, 0.0, 0.0]}, "what_explains_them_in_r²SCAN+rVV10": {"by_element": {"Ti": {"mean_bond_A": 1.956, "shortest_bond_A": 1.86, "coordination": 5.9, "largest_shift_A": 0.13, "mean_PBEsol_born_charge_along_a_b_c_e": [6.34, 6.56, 5.06]}, "Sc": {"mean_bond_A": 2.067, "shortest_bond_A": 2.031, "coordination": 5.9, "largest_shift_A": 0.07, "mean_PBEsol_born_charge_along_a_b_c_e": [4.59, 4.33, 4.32]}, "Ta": {"mean_bond_A": 1.969, "shortest_bond_A": 1.907, "coordination": 5.8, "largest_shift_A": 0.09, "mean_PBEsol_born_charge_along_a_b_c_e": [6.04, 6.17, 6.64]}, "O": {"largest_shift_A": 0.17, "mean_PBEsol_born_charge_along_a_b_c_e": [-2.91, -2.95, -2.63]}}, "framework's_bonds": {"ideal": 48, "lost": 0, "new": 0}, "valence_edge": {"over_the_mean_potential_at_the_oxygen_cores_eV": 122.27, "elements'_shares": {"O": 0.97}}, "conduction_edge": {"over_the_mean_potential_at_the_oxygen_cores_eV": 124.87, "elements'_shares": {"Ti": 0.96}}}, "changes": {"from": "anatase TiO₂, stress-free", "1000 over the mean static permittivity": {"r²SCAN+rVV10": 3.2, "PBEsol": 3.9, "LDA": -2.8, "methods_agree_on_the_sign": "no"}, "the permittivity between fields of ±1 MV/cm along the most polarisable axis": {"r²SCAN+rVV10": -7.9, "PBEsol": -9.3, "LDA": -6.6, "methods_agree_on_the_sign": "yes"}, "the gap, in eV": {"r²SCAN+rVV10": 0.05, "PBEsol": 0.1, "LDA": 0.0, "HSE06": 0.07, "dielectric-dependent hybrid": 0.36, "methods_agree_on_the_sign": "too close to tell"}}, "a_further_search": "A search three times as long as the first, from another seed, ended no more than 0.5 meV per formula unit lower in PBEsol.", "r²SCAN+rVV10_structure": {"cell_A": [[3.851, 3.852, 0.0], [3.851, -3.852, -0.017], [0.021, -0.021, -9.864]], "fractional_positions": {"Ti": "0.0141 0.4871 0.5085; 0.5049 0.9978 0.5089; 0.2451 0.7522 0.7411; 0.7359 0.2629 0.7415", "Sc": "0.2507 0.2511 0.2566; 0.4993 0.4989 0.9934", "Ta": "0.0031 0.0021 0.9907; 0.7469 0.7479 0.2593", "O": "0.9964 0.5087 0.3086; 0.9988 0.5005 0.7064; 0.0011 0.9996 0.7837; 0.5069 0.9957 0.3073; 0.2418 0.2407 0.0414; 0.2513 0.2500 0.4738; 0.5009 0.9984 0.7059; 0.9907 0.9949 0.2032; 0.2491 0.7516 0.5441; 0.2431 0.7543 0.9427; 0.4987 0.5000 0.7762; 0.7512 0.2495 0.5436; 0.7593 0.7551 0.0468; 0.7489 0.7504 0.4663; 0.7536 0.2413 0.9414; 0.5082 0.5093 0.2086"}}, "run_times": ["a search with the learned potential PET-MAD, 2 runs (24 atoms): 143 to 152 s each on 16 vCPUs (AMD EPYC, Intel Xeon).", "a search with the learned potential PET-MAD (24 atoms): 190 s on 32 vCPUs (AMD EPYC).", "PBEsol relaxation in VASP, 13 runs (24 atoms): 132 to 318 s each on 16 vCPUs (AMD EPYC, Intel Xeon).", "PBEsol forces on displaced atoms in VASP, 3 runs (24 atoms): 1,423 to 1,820 s each on 16 vCPUs (AMD EPYC).", "r²SCAN+rVV10 relaxation in VASP, 2 runs (24 atoms): 669 to 1,297 s each on 16 vCPUs (AMD EPYC, Intel Xeon).", "PBEsol permittivity and Born charges by perturbation theory in VASP, 2 runs (24 atoms): 679 to 728 s each on 16 vCPUs (AMD EPYC).", "r²SCAN+rVV10 forces on displaced atoms in VASP, 5 runs (24 atoms): 465 to 1,372 s each on 16 vCPUs (AMD EPYC, Intel Xeon).", "r²SCAN+rVV10 relaxation under constant forces in VASP (24 atoms): 924 s on 16 vCPUs (AMD EPYC).", "r²SCAN+rVV10 levels on a fine mesh in VASP (24 atoms): 601 s on 16 vCPUs (AMD EPYC).", "PBEsol relaxation under constant forces in VASP (24 atoms): 149 s on 16 vCPUs (Intel Xeon).", "PBEsol levels on a fine mesh in VASP, 2 runs (24 atoms): 397 to 398 s each on 16 vCPUs (AMD EPYC).", "LDA relaxation in VASP (24 atoms): 427 s on 16 vCPUs (Intel Xeon).", "LDA forces on displaced atoms in VASP, 3 runs (24 atoms): 122 to 701 s each on 16 vCPUs (AMD EPYC, Intel Xeon).", "LDA permittivity and Born charges by perturbation theory in VASP (24 atoms): 726 s on 16 vCPUs (AMD EPYC).", "LDA relaxation under constant forces in VASP (24 atoms): 202 s on 16 vCPUs (AMD EPYC).", "LDA levels on a fine mesh in VASP (24 atoms): 389 s on 16 vCPUs (AMD EPYC).", "HSE06 single point in VASP (24 atoms): 805 s on 32 vCPUs (Intel Xeon).", "dielectric-dependent hybrid single point in VASP (24 atoms): 859 s on 32 vCPUs (AMD EPYC)."]}